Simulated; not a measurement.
{"formula": "Sc4RhIr", "space_group": "C2/c", "property": "plasma frequency and Fermi velocity", "method": {"name": "r²SCAN", "program": "The DFT code and BoltzTraP2 26.3.1", "known_error": "In our tests on 28 metals, its plasma frequencies missed the measured ones by 13% in the median and were mostly too high, most of all in the magnets Fe and FeSn, at 1.7 and 2.6 times the measured."}, "notes": ["BoltzTraP2 interpolated the bands from 1793 irreducible k-points. The sums over the Fermi surface are at 300 K, without spin–orbit coupling. The plasma frequency is Drude's, unscreened. All electrons are taken to have one mean free path λ, which isn't calculated. Correlations that make electrons heavier are left out.", "These are the figures of the magnetic order that is given, and can change much with that order."], "caution": "The crystal's structure or ground state is in some doubt; see the notes after the results.", "structure": {"cell": {"a": 8.385, "b": 12.187, "c": 5.823, "beta": 124.13}, "sites": [["Sc", "8f", 0.1331, 0.1811, 0.101], ["Sc", "8f", 0.1924, 0.4387, 0.2702], ["Rh", "4e", 0, 0.9999, 0.25], ["Ir", "4e", 0, 0.6368, 0.25]], "relaxed_in": "r²SCAN", "starting_structure": "a calculated one from the Alexandria database"}, "values": {"plasma_frequency_eV": 2.24, "rms_fermi_velocity_1e5_m_per_s": 2.14, "resistivity_times_mean_free_path_1e-16_ohm_m2": 23.0, "lowest_plasma_frequency_eV": 1.83, "highest_plasma_frequency_eV": 2.86, "resistivity_times_mean_free_path_along_best_axis_1e-16_ohm_m2": 15.3, "resistivity_times_mean_free_path_along_worst_axis_1e-16_ohm_m2": 32.5, "spin_polarisation_of_current_percent": 6}, "ground_state": {"method": "r²SCAN", "program": "dft", "energy_above_hull_meV_per_atom": 78, "magnetic_order": "ferromagnetic", "kind_of_order_is_decided_in_this_method": false}, "notes_on_the_results": {"notes": ["The plasma frequency is 2.86 eV at 10° from the normal to the bc plane, 1.88 at 10° from c and 1.83 along b, with a root mean square of 2.24.", "The resistivity times λ is 15.3 × 10⁻¹⁶ Ω m² at 10° from the normal to the bc plane, 29.1 at 10° from c and 32.5 along b, with a harmonic mean of 23.0.", "The mean plasma frequency is 1.63 eV for the majority spin and 1.54 eV for the minority spin, which add in squares. In these sums the two spins have 0.51 and 0.36 states per eV and atom, with root-mean-square velocities of 2.04 and 2.29 × 10⁵ m/s. With one relaxation time, the current's spin polarisation is 6%, in favour of the majority spin.", "The remaining notes are on the crystal's structure and ground state.", "The magnetic order is undecided, since the lowest states are too close to rank with confidence. DFT often gives a metal weak moments that the real one lacks, so this one's may not be real."]}, "run_times": {"this_property": ["r²SCAN single point with band energies, 11 runs (12 atoms, 360 k-points, spin-polarised): from 40 s (bands at 103 k-points) to 95 s (bands at 448 k-points) on 16 vCPUs, summing to 14 min.", "BoltzTraP2, band interpolation and Boltzmann transport, 4 runs (12 atoms, 16 bands): from 5 s (103 irreducible k-points) to 16 s (1,793 irreducible k-points) on 4 vCPUs (Intel Xeon), summing to 35 s.", "Together these used 3.7 vCPU-hours."]}}